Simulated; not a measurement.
{"formula": "RbErP2O7", "space_group": "P2_1/c", "property": "Bader charges", "method": {"name": "r²SCAN, with Bader's analysis of the density", "program": "our DFT code", "known_error": "In our tests on ten compounds of lanthanides with 4f in the core, our DFT code's charge on the lanthanide was 0.03 to 0.08 e higher than VASP's, and no other element's differed by more."}, "notes": ["Sites are numbered by element in the order of the structure's list, and are given only where an element's atoms differ by 0.05 e or more.", "A Bader charge is not an oxidation state: in a salt it's usually smaller, and in an alloy it also counts how the atoms share the space.", "Our own script averages the atoms' charges, and gives any maximum of the density on a bond between two like atoms of a non-metal or metalloid to those atoms.", "The remaining notes are on the crystal's structure and ground state.", "Er is calculated as trivalent, with its 4f electrons held in the core, so their moment and levels are left out. Its PAW file is pslibrary's, regenerated with an added f projector that was set by agreement with VASP.", "The gap in r²SCAN is usually too narrow, but the 4f levels that are left out, above all Pr's and Tb's, can really lie inside a wide gap, and make the real one narrower still."], "values": {"mean_charges_e": {"Rb": 0.91, "Er": 2.33, "P": 3.88, "O": -1.57}, "charges_of_unlike_sites_e": {"O1": -1.57, "O2": -1.57, "O3": -1.56, "O4": -1.61, "O5": -1.57, "O6": -1.57, "O7": -1.56}, "mean_basin_volumes_Å3": {"Rb": 27.6, "Er": 12.8, "P": 2.8, "O": 17.4}}, "structure": {"cell": {"a": 7.713, "b": 10.877, "c": 8.665, "beta": 105.56}, "sites": [["Rb", "4e", 0.1872, 0.1787, 0.0606], ["Er", "4e", 0.2339, 0.5971, 0.253], ["P", "4e", 0.1298, 0.6006, 0.8178], ["P", "4e", 0.4362, 0.6377, 0.6877], ["O", "4e", 0.0079, 0.5027, 0.7185], ["O", "4e", 0.077, 0.7286, 0.7497], ["O", "4e", 0.1402, 0.5925, 0.9934], ["O", "4e", 0.3295, 0.5706, 0.8022], ["O", "4e", 0.3301, 0.6097, 0.5173], ["O", "4e", 0.3784, 0.0792, 0.767], ["O", "4e", 0.4482, 0.7266, 0.2303]], "relaxed_in": "r²SCAN", "starting_structure": "a calculated one from the Materials Project"}, "ground_state": {"method": "r²SCAN", "program": "our DFT code", "energy_above_hull_meV_per_atom": 0, "magnetic_order_without_4f_moments": "none"}, "notes_on_the_results": {"notes": ["The basins leave out 4% of the cell, where the density is under 0.001 electrons per bohr³."]}, "run_times": {"this_property": ["Our DFT code, r²SCAN single point with Bader charges (44 atoms, 60 k-points): 62 s on 16 vCPUs (AMD EPYC)."]}}